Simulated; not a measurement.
{"formula": "Na3ZnF6", "space_group": "P2_1/c", "property": "relaxed structure and formation energy", "method": {"name": "r²SCAN", "program": "dft", "known_error": "On oxides and halides in our tests, it missed measured formation enthalpies by 0.07 eV per atom and volumes by 1% on average. Its competing phases and elements may have used any of our builds. Put on one zero, their energies agreed within 0.13 meV per atom in nine of ten, but about one magnetic run in fifty ended in another state."}, "notes": ["A learned potential took the relaxation's first steps, and DFT finished it. No distortion of lower symmetry was looked for, except any that an order of spins or orbitals brings, so the crystal may be unstable against one.", "The hull is built from a list of measured and predicted phases of these elements, in the same method. Most of those were relaxed by a learned potential and then loosely by DFT, which in a few left the potential's cell as it was.", "A label such as Na1 counts that element's sites, in the structure's order.", "The formation energy is relative to bcc Na, hcp Zn and F₂ molecules.", "Our list of phases has no other structure of this formula, so none was compared.", "r²SCAN can choose the wrong magnetic order, or give one to a crystal that really has none."], "caution": "Some of these results are doubtful; see the notes after them.", "values": {"formation_energy_eV_per_atom": -2.579, "energy_above_hull_meV_per_atom": 0, "cohesive_energy_eV_per_atom": 3.58, "band_gap_eV": 0.07, "gap_is_direct": false, "least_direct_gap_eV": 0.11, "density_g_per_cm3": 3.38, "volume_Å3_per_atom": 12.2, "magnetic_order": "ferromagnetic", "kind_of_order_is_decided_in_this_method": false, "net_moment_μB_per_formula_unit": 1.0, "dimensions_of_bonding": 3, "is_polar": false, "nearest_neighbours_Å": {"Zn–F": 1.86, "Na–F": 2.22}, "neighbours": {"Na1": "6 F (2 at 2.22, 2 at 2.25 and 2 at 2.27 Å) [NaF₆ octahedron, angles 84 to 96°]", "Na2": "8 F at 2.27 to 2.93 Å [1 more F at 3.33 Å]", "Zn": "6 F (2 at 1.86, 2 at 1.95 and 2 at 2.00 Å) [ZnF₆ octahedron]", "F1": "1 Zn at 1.86 Å and 4 Na at 2.25 to 2.77 Å", "F2": "1 Zn at 2.00 Å and 4 Na (3 at 2.22 to 2.44 and 1 at 2.93 Å)", "F3": "1 Zn at 1.95 Å and 3 Na (2 at 2.27 and 1 at 2.30 Å)"}, "shortest_distances_of_other_pairs_Å": {"Na–Na": 3.17, "Na–Zn": 3.18}, "lowest_mixture_of_other_formulas": [{"formula": "Na5Zn3F12", "space_group": "P-62m", "share_of_atoms": 0.667, "formation_energy_eV_per_atom": -2.68, "structure_is_from": "Alexandria"}, {"formula": "NaF", "space_group": "Fm-3m", "share_of_atoms": 0.267, "formation_energy_eV_per_atom": -2.951, "structure_is_from": "the Materials Project"}, {"formula": "F2", "space_group": "C2/c", "share_of_atoms": 0.067, "formation_energy_eV_per_atom": -0.048, "structure_is_from": "the Materials Project"}], "energy_above_that_mixture_meV_per_atom": -2}, "structure": {"cell": {"a": 5.389, "b": 5.756, "c": 9.538, "beta": 124.43}, "sites": [["Na", "2a", 0, 0, 0], ["Na", "4e", 0.2261, 0.0681, 0.7492], ["Zn", "2d", 0.5, 0, 0.5], ["F", "4e", 0.1667, 0.1741, 0.4479], ["F", "4e", 0.2445, 0.7149, 0.422], ["F", "4e", 0.3966, 0.0576, 0.2718]], "relaxed_in": "r²SCAN", "before_relaxation": {"source": "a calculated one from the Alexandria database", "space_group": "P2_1/c", "cell": {"a": 5.566, "b": 5.837, "c": 9.73, "beta": 124.34}, "sites": [["Na", "2a", 0, 0, 0], ["Na", "4e", 0.2231, 0.0606, 0.7426], ["Zn", "2d", 0.5, 0, 0.5], ["F", "4e", 0.16, 0.1811, 0.4469], ["F", "4e", 0.2486, 0.7209, 0.422], ["F", "4e", 0.3958, 0.0629, 0.2717]]}}, "notes_on_the_results": {"notes": ["Through its 6 F, Na1 shares faces with 2 Na, edges with 4 Na, and corners with 2 Na (Na–F–Na 112°) and 6 Zn. Through its 8 F, Na2 shares faces with 1 Na and 1 Zn, edges with 6 Na and 2 Zn, and corners with 7 Na and 1 Zn. Through its 6 F, Zn shares faces with 2 Na, edges with 4 Na, and corners with 8 Na.", "The relaxed crystal is itself among the listed phases, one from Alexandria.", "The magnetic order is undecided, since the lowest states are too close to rank with confidence.", "The band gap is indirect, from Γ to a point near k = (0.44, 0.4, −0.94). Both edges of the gap belong to the minority spin. The least direct gap within one spin lies at a point near k = (0.02, 0.19, −0.02). Here k is in the reciprocal axes of the conventional cell.", "In r²SCAN, a gap as narrow as this crystal's is often half the real one, or less."]}, "run_times": {"relaxation_and_ground_state": ["The learned potential PET-MAD, first guess at the structure, which DFT may not use (20 atoms): 10 s on 4 vCPUs (AMD EPYC).", "r²SCAN single point, 2 runs (20 atoms): 21 s (72 k-points, light settings) and 26 s (36 k-points, spin-polarised) on 4 vCPUs (Intel Xeon).", "r²SCAN single point, 15 runs (spin-polarised): from 9 s (20 atoms, 72 k-points, light settings) to 3.7 min (40 atoms, 224 k-points) on 16 vCPUs (Intel Xeon), summing to 9.8 min.", "r²SCAN relaxation (20 atoms, 160 k-points, spin-polarised, 11 steps): 89 s on 16 vCPUs (Intel Xeon).", "r²SCAN single point with band energies, 2 runs (20 atoms, 448 k-points, spin-polarised): 42 s (bands at 273 k-points) and 53 s (bands at 35 k-points) on 16 vCPUs (Intel Xeon).", "Together these used 3.5 vCPU-hours."]}}